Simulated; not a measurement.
{"formula": "La3NiRh2InSn2", "space_group": "Amm2", "property": "electric field gradients and quadrupole couplings", "method": {"name": "r²SCAN", "program": "our DFT code", "known_error": "In our tests on 74 crystals, 83 quadrupole couplings of various elements lay typically 10% from the measured ones, and within 25% four times in five, though small ones can be far off."}, "notes": ["The gradients are for atoms at rest. Vzz is the tensor's principal value of largest size. A coupling is the size of eQVzz/h, for the isotope's tabulated quadrupole moment Q (Stone, IAEA, INDC(NDS)-0833, 2021). A site's number counts its element's sites in the structure's order.", "Spin–orbit coupling is left out, which can move the gradients at and beside In and Sn. In our tests it moved some heavy elements' by next to nothing, and Bi's in Bi₂Se₃ by over half.", "The gradient at Ni is less sure than the known error says. In our repeats of gradients over 0.3 × 10²¹ V/m² that passed our other checks, our DFT code's and VASP's sizes differed by over a quarter at 17 of 48 sites of Ni and 12 of 44 of Ir, against 4% of all others."], "caution": "Some of these results are doubtful; see the notes after them.", "structure": {"cell": {"a": 4.174, "b": 12.989, "c": 7.541}, "sites": [["La", "2a", 0, 0, 0], ["La", "4d", 0, 0.2089, 0.3763], ["Ni", "2a", 0, 0, 0.594], ["Rh", "4e", 0.5, 0.1688, 0.0783], ["In", "2b", 0.5, 0, 0.3439], ["Sn", "4e", 0.5, 0.119, 0.7017]], "relaxed_in": "r²SCAN", "starting_structure": "a calculated one from the Open Quantum Materials Database"}, "values": {"sites": {"La1": {"Vzz_1e21_V_per_m2": -9.0, "asymmetry": 0.89, "isotope": "139La", "quadrupole_coupling_size_MHz": 44.8, "highest_NQR_line_MHz": 8.79}, "La2": {"Vzz_1e21_V_per_m2": -8.8, "asymmetry": 0.86, "isotope": "139La", "quadrupole_coupling_size_MHz": 43.9, "highest_NQR_line_MHz": 8.65}, "Ni": {"Vzz_1e21_V_per_m2": -1.97, "asymmetry": 0.63, "isotope": "61Ni", "quadrupole_coupling_size_MHz": 7.71, "highest_NQR_line_MHz": 4.1}, "Rh": {"Vzz_1e21_V_per_m2": 14.6, "asymmetry": 0.24}, "In": {"Vzz_1e21_V_per_m2": -4.0, "asymmetry": 0.56, "Vzz_axis": "along a", "isotope": "115In", "quadrupole_coupling_size_MHz": 74.7, "highest_NQR_line_MHz": 12.1}, "Sn": {"Vzz_1e21_V_per_m2": 8.75, "asymmetry": 0.61}}}, "ground_state": {"method": "r²SCAN", "program": "our DFT code", "energy_above_hull_meV_per_atom": 2, "magnetic_order": "none"}, "notes_on_the_results": {"notes": ["By Löwdin's projections, In's p orbital along the axis of Vzz holds 0.81 electrons, and the two across it 0.72 each on average. These counts move charge from anions to cations, so they compare only between sites with like neighbours, and to about 0.03 electron. In our tests an imbalance of under 0.2 electron followed the gradient poorly.", "At La1, La2, Ni, Rh and Sn, a coarser mesh of k-points may change the gradient by up to a quarter, or by 0.04 × 10²¹ V/m² where it is small.", "Where the asymmetry is near 1, Vzz's sign and axis say little."]}, "run_times": {"this_property": ["Our DFT code, r²SCAN single point with electric field gradients, 2 runs (9 atoms): 30 s (960 k-points) and 46 s (1,920 k-points) on 16 vCPUs (AMD EPYC).", "Our DFT code, r²SCAN single point (9 atoms, 432 k-points): 63 s on 4 vCPUs (AMD EPYC).", "Together these used 24 vCPU-minutes."]}}